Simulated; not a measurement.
{"formula": "Ti8CN7", "space_group": "Fm-3m", "property": "dilute substitutional solute", "of": {"solute": "Sn"}, "method": {"name": "r²SCAN supercell, relaxed in a fixed cell and corrected for its strain", "program": "dft", "known_error": "In pure non-magnetic metals, plain r²SCAN missed 22 measured heats of solution by 0.13 eV on average and up to 0.5, 32 changes of volume by 0.6 Å³ and up to 3.8, with transition metals' the worst, and 18 bindings with a vacancy by 0.07 eV and up to 0.2, and all three heats at saturation were 0.3 to 0.7 eV too high; no compound was checked."}, "notes": ["One atom of Sn took the place of one of Ti or N or C in a supercell of 96 atoms that repeats every 10.4 Å, and the atoms were relaxed in the fixed cell. Each of five unlike sites was calculated.", "No site between the atoms was calculated. Each relaxation kept its starting symmetry, so a lower form with less would have been missed. Zero-point motion and the entropy of vibrations are left out.", "An element's sites are numbered in the order in which the structure lists them."], "caution": "Some of these results are doubtful; see the notes after them.", "values": {"replaces": "Ti", "site": ["Ti", "8c", 0.25, 0.25, 0.25], "heat_of_solution_from_its_element_eV": 4.59, "chemical_potential_of_the_replaced_atom_for_that_heat_from_its_element_eV": -2.24, "heat_of_solution_at_saturation_eV": 4.59, "change_of_volume_Å3_per_solute_atom": 6.5}, "structure": {"cell": {"a": 8.488}, "sites": [["Ti", "8c", 0.25, 0.25, 0.25], ["Ti", "24e", 0.2475, 0, 0], ["C", "4a", 0, 0, 0], ["N", "4b", 0.5, 0.5, 0.5], ["N", "24d", 0, 0.25, 0.25]], "relaxed_in": "r²SCAN", "starting_structure": "an ordered model of a disordered alloy, made by putting other elements into a structure from the Materials Project or the Crystallography Open Database and relaxing it with the learned potential PET-OMat"}, "ground_state": {"method": "r²SCAN", "program": "dft", "energy_above_hull_meV_per_atom": 1, "magnetic_order": "none"}, "notes_on_the_results": {"notes": ["Its heat of solution on Ti1 is 4.59 eV, counted from grey Sn (space group Fd-3m). That is for the growth of the host that favours the solute most, with a chemical potential, counted from the element at 0 K, of −2.24 eV for Ti, in equilibrium with elemental C and solid TiN from the Materials Project. It would be 4.65 eV on Ti2, 8.45 eV on N2, 8.47 eV on N1 and 8.67 eV on C, in the growth that favours each. So those differences aren't site preferences. In a growth in which the host is poorest in Ti, the Sn prefers the site of Ti1 to that of N2 by 5.12 eV. In a growth in which the host is poorest in N, the Sn prefers the site of Ti1 to that of N2 by 2.58 eV. In a growth in which the host is poorest in C, the Sn prefers the site of Ti1 to that of N2 by 2.58 eV. None of the compounds of Sn that were calculated would form first in that growth, so the heat at saturation is the same. The higher that is, the less dissolves. r²SCAN puts grey tin about 0.1 eV too low beside the metal, which raises a heat that is counted from it.", "Relaxing moves the nearest atoms: 6 N by 0.02 Å outwards on average. By the cell's stress and the host's bulk modulus, each atom of Sn would swell the crystal by 6.5 Å³, or 68% of a mean atom's volume. For the fixed cell's strain, 0.03 eV has been taken off its energy there. For so large a misfit, larger cells changed the heats by up to 0.2 eV in our tests. No moment was put on the solute."]}, "run_times": {"this_property": ["Choice of a supercell: 4 s on 16 vCPUs (Intel Xeon).", "r²SCAN single point, 3 runs (16 atoms, 1,080 k-points): 45 to 64 s each on 4 vCPUs (AMD EPYC), summing to 2.8 min.", "r²SCAN single point, 10 runs (96 atoms): from 70 s (3×3×3 k-mesh, spin-polarised) to 6.0 min (180 k-points) on 16 vCPUs (AMD EPYC), summing to 31 min.", "r²SCAN relaxation in a fixed cell, 10 runs (96 atoms, 3×3×3 k-mesh): from 55 s (5 steps) to 2.6 min (7 steps) on 16 vCPUs (AMD EPYC), summing to 15 min.", "Together these used 12 vCPU-hours.", "Its runs, timed or not, include those on the perfect crystal, but not any shared ones behind its elements' energies and its competing phases."]}}